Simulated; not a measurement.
{"formula": "Tl2HfSe3", "space_group": "P2_1/m", "property": "dielectric response", "method": {"name": "r²SCAN perturbation theory for the field, and r²SCAN+rVV10 finite displacements for the vibrations, at 0 K", "program": "dft"}, "notes": ["In our tests on crystals that have gaps under 1.5 eV and no Pb or Bi, the electronic permittivity was up to 40% off.", "The indices and the reflectance, at normal incidence, hold well below the gap and above the vibrations, and the polarisability is by Clausius and Mossotti's relation. A single permittivity is a mean over directions, and the single index and the reflectance follow from the mean electronic permittivity. The principal indices are listed lowest first, and the birefringence is their spread.", "Tensors have x along a and y in the plane of a and b, and a Born tensor is that of the atom at its site's listed position, with a row for each direction of the field. An element's sites are numbered in the structure's order.", "The listed frequencies are harmonic, at Γ and transverse, with each degenerate set given once. Stability away from Γ wasn't calculated.", "The values leave out spin–orbit coupling.", "The remaining notes are on the crystal's structure and ground state.", "Without spin–orbit coupling, a narrow gap in r²SCAN+rVV10 of a compound of Sb, Te, Hg or Tl can be too wide as well as too narrow.", "With spin–orbit coupling a gap in r²SCAN+rVV10 is usually too narrow, so it needn't be nearer the real one than the gap without."], "caution": "Some of these results are doubtful; see the notes after them.", "values": {"static_permittivity": 25.8, "electronic_permittivity": 9.29, "ionic_permittivity": 16.5, "refractive_index": 3.05, "principal_refractive_indices": [2.973, 3.082, 3.09], "birefringence": 0.117, "reflectance_below_the_gap": 0.256, "electronic_polarisability_Å3_per_formula_unit": 29.2, "static_permittivity_tensor": [[26.7, 0, -2.4], [0, 29.1, 0], [-2.4, 0, 21.7]], "electronic_permittivity_tensor": [[9.4, 0, -0.29], [0, 9.5, 0], [-0.29, 0, 8.98]], "born_charges_e": [{"site": "Tl1", "mean": 2.28, "tensor": [[3.63, 0, -0.64], [0, 1.62, 0], [-0.51, 0, 1.59]]}, {"site": "Tl2", "mean": 2.06, "tensor": [[1.79, 0, -0.09], [0, 1.55, 0], [-0.19, 0, 2.83]]}, {"site": "Hf", "mean": 4.86, "tensor": [[3.56, 0, 0.86], [0, 6.7, 0], [0.83, 0, 4.31]]}, {"site": "Se1", "mean": -3.02, "tensor": [[-3.68, 0, -0.31], [0, -2.21, 0], [-0.61, 0, -3.17]]}, {"site": "Se2", "mean": -3.07, "tensor": [[-2.65, 0, 0.3], [0, -4.02, 0], [0.75, 0, -2.55]]}, {"site": "Se3", "mean": -3.11, "tensor": [[-2.65, 0, -0.12], [0, -3.65, 0], [-0.27, 0, -3.02]]}], "infrared_active_frequencies_cm-1": [37, 39, 41, 43, 59, 72, 103, 109, 111, 129, 141, 151, 176, 188, 199], "permittivity_that_each_adds": [0.68, 0.12, 0.09, 0.57, 3.87, 1.67, 5.13, 1.13, 0.51, 1.08, 0.08, 0.35, 0.7, 0.39, 0.19], "other_optical_frequencies_cm-1": [29, 32, 40, 41, 45, 48, 49, 69, 86, 106, 107, 122, 130, 144, 162, 177, 180, 200], "highest_polar_longitudinal_frequency_cm-1": 217}, "structure": {"cell": {"a": 8.146, "b": 3.882, "c": 10.623, "beta": 97.39}, "sites": [["Tl", "2e", 0.0639, 0.25, 0.1587], ["Tl", "2e", 0.7504, 0.25, 0.5038], ["Hf", "2e", 0.4101, 0.25, 0.8345], ["Se", "2e", 0.1307, 0.25, 0.69], ["Se", "2e", 0.4526, 0.25, 0.2891], ["Se", "2e", 0.6913, 0.25, 0.0139]], "relaxed_in": "r²SCAN+rVV10", "starting_structure": "a measured one from the Crystallography Open Database"}, "ground_state": {"method": "r²SCAN+rVV10", "program": "dft", "energy_above_hull_meV_per_atom": 0, "magnetic_order": "none"}, "notes_on_the_results": {"notes": ["The least direct gap is only 0.79 eV in r²SCAN+rVV10, whose gaps are usually too narrow, so the electronic permittivity and the figures that grow with it may be too large. In our tests r²SCAN's ε∞ was 7% above measurement in GaAs, but 29% in Cu₂O, whose band edge has d states.", "Of the 16.5 that the ions add to the mean permittivity, 5.13 comes from the vibration at 103 cm⁻¹ (kinetic energy 66% Se and 29% Hf), 3.87 from that at 59 cm⁻¹ (62% Tl, 26% Se and 12% Hf) and 1.67 from that at 72 cm⁻¹ (76% Tl and 18% Se). The lowest vibration that adds 0.1 or more is at 37 cm⁻¹ (80% Tl and 11% Hf), and adds 0.68. The polar vibrations' mean frequency, weighted by what each adds and taken over inverse squares, is 73 cm⁻¹.", "The lowest optical vibration's kinetic energy is 92% Tl, and the highest one's 80% Se and 20% Hf.", "The structure's symmetry forbids piezoelectricity."], "on_the_method": {"known_error": "In our tests against measurements, in r²SCAN, electronic permittivities over 5, in transition metals' compounds, were typically 16% too high (12 crystals), and static ones from 20 to 40 were 16% off (20, mostly measured at room temperature)."}}, "run_times": {"this_property": ["r²SCAN+rVV10 finite-difference Γ-point phonons with their ground state (12 atoms, 120 k-points): 5.3 min on 16 vCPUs (Intel Xeon).", "r²SCAN DFPT permittivity and Born charges with their ground state (12 atoms, 120 k-points, further k-points of its own for the field's response): 9 s on one H100 GPU.", "Together these used 85 vCPU-minutes and 9 s of an H100."]}}